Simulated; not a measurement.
{"step": "SiH2N(CH3)2* → SiHN(CH3)2* + H*", "face": "tetragonal MoSi₂(112)", "about": "Part of a network of reactions for the thermal atomic layer deposition of MoSi2 on itself. The slab was cut from the crystal at rev-vdW-DF2's lattice (a = 3.215, c = 7.867 Å), and is 8.3 Å thick, with its lowest 57% of atoms held and Si outermost. In rev-vdW-DF2 it had the lowest surface energy of 19 endings of 9 low-index faces that aren't polar, each in its smallest cell, at chemical potentials midway between those of the film's equilibria with its two neighbouring solids. In rev-vdW-DF2's tests of this slab with Cl, CO and an adatom, a finer k-mesh than the energies' moved an energy of adsorption by up to 0.02 eV (1.8%), a wider cell (where the site was the same) by 0.03 eV (2.3%), and more held layers by 0.09 eV (7.4%), where the percentages are of those energies' mean size. Its outer atoms shift off their symmetric places, in patterns that lie within 0.02 eV a cell of one another. The film is taken to be this form of the crystal, though it may grow in another, or be amorphous.", "method": "Plane-wave PAW DFT in our DFT code. rev-vdW-DF2 made the structures and vibrations, from starts that learned potentials proposed, and r²SCAN+rVV10, optB88-vdW and RPBE are single points on those structures. optB88-vdW is close kin to rev-vdW-DF2, so their agreement shows little, and RPBE has no dispersion, so it binds large fragments too weakly. A star marks what is adsorbed. Each fragment is alone in its cell on a clean face, where a film that grows is crowded and rough. Energies are electronic, with no zero-point energy unless they say so. The slab is Mo24Si60, with its lowest 48 atoms held, in a cell of 1.24 nm² by 27.5 Å, with a dipole correction. Its k-mesh is 2×2 shifted for structures and 3×3 for energies, which are extrapolated from a Gaussian smearing of 0.2 eV. Each energy had a search for lower electronic states. rev-vdW-DF2's also tested for a magnet, and the other methods have spin only where it found one. Wavenumbers are with the slab held still, so by the reduced mass the stretch of a bond to one of its atoms is too low, by up to about half where that atom is much the lighter. Reactants and products are each at their lowest found, and apart, from runs that aren't among those timed here. Atoms count as bonded within 1.22 times the sum of their covalent radii plus 0.1 Å, and hollows of different stacking aren't told apart.", "search": "The learned potential PET-MAD began 18 scans and 40 guesses with the bonds half made, and refined the lowest, which it also tried at 24 other places. Another learned potential climbed from 32 copies of the lowest tops. DFT tried 4 of the lowest paths, and a lower one may exist. Moves between sites and conformers are taken to be faster than the step. One calculator jumped between all these structures, which is the likely cause of any warning on its trajectory's energy.", "known_errors": ["Against 15 barriers of small molecules on Ru, Rh, Ir and NiAl, derived from measurements (three are those of functionals that match molecular beams, one of them RPBE), the mean absolute error was 0.41 eV (46% of the mean size) in rev-vdW-DF2, 0.50 (55%) in r²SCAN+rVV10, 0.35 (39%) in optB88-vdW and 0.16 (18%) in RPBE. On average rev-vdW-DF2 put the 7 from the gas 0.56 eV (77%) too low, the 5 splittings on the surface 0.29 eV (31%) too low and the 3 recombinations 0.28 eV (22%) too high. In rev-vdW-DF2, 29 differences between them of over 0.2 eV (0.87 on average) were 58% off, and 86% had the right sign. So rev-vdW-DF2 missed our pass mark (0.2 eV and 25%, with differences under 50% off and 85% right in sign). RPBE met it. Trends between faces are barely tested. No measured case had a halogen, a precursor or a large ligand, or was on Mo or a silicide.", "A random 162 steps were searched again on PET-MAD alone, about three times as hard and from another seed. In rev-vdW-DF2 its top was over 0.1 eV lower (about 14% of a typical barrier) in 24, and that much higher in 11. Only 10 of the lower ones were converged saddles that lead to the products, and those were at most 0.5 eV lower.", "As a test of the program alone, VASP made r²SCAN+rVV10 single points on the same structures for 1099 steps of smaller fragments without spin. Its barriers differed from our DFT code's by a mean 0.004 eV (0.6% of their mean size), and by at most 0.03."], "outcome": "The top is a saddle that was converged on DFT's forces, with a negative curvature along its mode. DFT relaxations from its two sides gave the structures before and after it. Those could stop at 0.05 eV/Å, so either may be a shelf and no true minimum.", "top_above_the_reactants_eV": {"rev-vdW-DF2": 0.7, "r²SCAN+rVV10": 0.75, "optB88-vdW": 0.75, "RPBE": 0.62, "range": "0.13 eV, 18% of their mean size (0.05 eV without RPBE)"}, "reaction_energy_eV": {"rev-vdW-DF2": -0.1, "r²SCAN+rVV10": -0.17, "optB88-vdW": -0.02, "RPBE": -0.2, "range": "0.18 eV, 147% of their mean size (0.15 eV without RPBE)", "signs": "too near zero to tell"}, "rates": {"about": "By transition-state theory, at kT/h over the highest in free energy of the top and the two sides, with no tunnelling, diffusion or count of equivalent paths. Where two fragments meet, a constant is per site, and is to be multiplied by both coverages. The adsorbate's atoms vibrate harmonically on a rigid slab, with imaginary modes and those under 50 cm⁻¹ raised to that, which understates the entropy of what is loosely bound.", "°C": [200, 300, 400], "forward": {"rev-vdW-DF2_zero_point_change_to_the_top_eV": -0.1, "rev-vdW-DF2_prefactor_over_the_top_at_300_°C_per_s": "9.2e+12", "log10_rate_constant_per_s": {"rev-vdW-DF2": [6.5, 7.7, 8.5], "r²SCAN+rVV10": [5.9, 7.2, 8.1], "optB88-vdW": [6.0, 7.3, 8.2], "RPBE": [7.3, 8.4, 9.1], "range": [1.4, 1.2, 1.0], "range_without_RPBE": [0.6, 0.5, 0.4]}}, "backward": {"rev-vdW-DF2_zero_point_change_to_the_top_eV": -0.05, "rev-vdW-DF2_prefactor_over_the_top_at_300_°C_per_s": "9.1e+12", "log10_rate_constant_per_s": {"rev-vdW-DF2": [4.9, 6.4, 7.4], "r²SCAN+rVV10": [3.7, 5.3, 6.5], "optB88-vdW": [5.3, 6.6, 7.6], "RPBE": [4.7, 6.2, 7.2], "range": [1.6, 1.3, 1.1], "range_without_RPBE": [1.6, 1.3, 1.1]}}}, "in_rev-vdW-DF2": {"apart": {"SiH2N(CH3)2*": "N to 1 Si; Si to 1 Mo and 2 Si", "SiHN(CH3)2*": "N to 1 Si; Si to 1 Mo and 4 Si", "H*": "H to 1 Si"}, "along_the_path": {"before": {"eV_against_the_top_on_the_structures_mesh": -0.7, "parting_Si10–H11_Å": 1.5, "bonded": "N to 1 Si; Si to 1 Mo and 2 Si"}, "top": {"eV_against_the_top_on_the_structures_mesh": 0.0, "parting_Si10–H11_Å": 1.75, "bonded": "N to 1 Si; Si to 1 Mo and 3 Si; H to 1 Si"}, "after": {"eV_against_the_top_on_the_structures_mesh": -0.86, "parting_Si10–H11_Å": 3.04, "bonded": "N to 1 Si; Si to 1 Mo and 2 Si; H to 1 Si"}}, "at_the_top": {"bonds_to_the_slab_Å": {"N5–Si(s)": [2.05], "Si10–Mo(s)": [2.41], "Si10–Si(s)": [2.59, 2.8, 2.84], "H11–Si(s)": [1.83]}, "own_bonds_Å": {"C1–N5": 1.48, "N5–C6": 1.48, "N5–Si10": 1.91, "Si10–H11": 1.75, "Si10–H12": 1.5}, "bader_charge_e": -0.4, "bader_charges_e": {"C1": 0.29, "N5": -1.46, "C6": 0.28, "Si10": 1.57}, "work_function_eV": {"clean": 4.58, "with_it": 3.68}, "d_band_centre_of_the_bonded_atoms_when_clean_eV": -0.28, "largest_move_of_a_slab_atom_Å": 0.25, "wavenumbers_cm-1": "537i 86 91 125 189 209 221 261 296 303 378 424 502 527 735 873 904 1008 1073 1098 1143 1202 1245 1383 1409 1421 1427 1441 1446 2089 2921 2925 2991 2997 3002 3008", "structure_Å": "C1 0.00 0.00 2.74; H2 1.01 0.42 2.88; H3 0.09 -0.96 2.21; H4 -0.46 -0.18 3.73; N5 -0.84 0.94 1.96; C6 -1.05 2.19 2.73; H7 -1.59 1.98 3.66; H8 -1.63 2.90 2.12; H9 -0.08 2.65 2.96; Si10 -2.42 0.19 1.21; H11 -2.85 -1.44 1.70; H12 -3.49 0.76 2.10; Si(s) -0.06 1.30 0.10; Mo(s) -2.03 -0.04 -1.15; Si(s) -2.83 2.35 -0.52; Si(s) -3.29 -1.92 -0.02"}}, "notes_on_the_results": {"doubts": ["SiHN(CH3)2* moves an atom of the slab by 0.82 Å, so it doesn't simply lie on the face as that was cut."]}, "run_times": ["a search for a fragment's poses with the learned potential PET-MAD (96 atoms): 482 s on 16 vCPUs (AMD EPYC).", "a search for a step's saddles with the learned potential PET-MAD (96 atoms): 1,099 s on 16 vCPUs (AMD EPYC).", "rev-vdW-DF2 search for a saddle and its ends in our DFT code, with the learned potential PET-MAD choosing the steps, 2 runs (96 atoms): 518 to 851 s each on 16 vCPUs (AMD EPYC).", "rev-vdW-DF2 relaxation of a slab in our DFT code (84 atoms): 23 s on 16 vCPUs (AMD EPYC).", "rev-vdW-DF2 single point on a slab in our DFT code, with a search for lower electronic states, 3 runs (84 to 96 atoms): 18 to 360 s each on 16 vCPUs (AMD EPYC).", "r²SCAN+rVV10 single point on a slab in our DFT code, with a search for lower electronic states, 2 runs (84 to 96 atoms): 123 to 189 s each on 16 vCPUs (AMD EPYC).", "optB88-vdW single point on a slab in our DFT code, with a search for lower electronic states, 2 runs (84 to 96 atoms): 34 to 69 s each on 16 vCPUs (AMD EPYC, Intel Xeon).", "RPBE single point on a slab in our DFT code, with a search for lower electronic states, 2 runs (84 to 96 atoms): 23 to 60 s each on 16 vCPUs (AMD EPYC).", "searches for saddles and their ends with a learned potential, and not DFT (96 atoms): 31 s on one shared H100.", "rev-vdW-DF2 force constants of an adsorbate by finite differences in our DFT code, 2 runs (96 atoms): 728 to 750 s each on 16 vCPUs (AMD EPYC)."]}